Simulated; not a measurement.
{"formula": "Rb2K3AuP2", "space_group": "P6_3/mmc", "property": "spin–orbit splittings at the band edges", "method": {"name": "r²SCAN with spin–orbit coupling", "program": "dft", "known_error": "In our tests on 11 semiconductors with no atom heavier than tellurium, r²SCAN's split-off energies were typically 5% under the measured ones (in Carrier and Wei, arXiv:cond-mat/0403409), while its gaps are usually too narrow, and its spin splittings have had only one test against measurement (Sakano et al., arXiv:1205.3005)."}, "notes": ["The bands, and so the gap, were made self-consistent with spin–orbit coupling, with no atom moved.", "The crystal has an inversion, which with time reversal keeps every level twofold, so no band's spins are split."], "caution": "The crystal's structure or ground state is in some doubt; see the notes after the results.", "values": {"r²SCAN_gap_without_the_coupling_eV": 0.68, "r²SCAN_gap_with_the_coupling_eV": 0.68, "valence_top_at": "M", "conduction_bottom_at": "Γ", "valence_spin_splitting_meV": 0, "valence_spin_splitting_coefficient_α_eV_Å": 0, "conduction_spin_splitting_meV": 0, "conduction_spin_splitting_coefficient_α_eV_Å": 0}, "structure": {"cell": {"a": 5.641, "c": 19.266}, "sites": [["Rb", "4f", "1/3", "2/3", 0.0492], ["K", "2c", "1/3", "2/3", 0.25], ["K", "4e", 0, 0, 0.1512], ["Au", "2d", "1/3", "2/3", 0.75], ["P", "4f", "1/3", "2/3", 0.6263]], "relaxed_in": "r²SCAN+rVV10", "starting_structure": "a calculated one, made by putting other elements into a structure from the Materials Project or the Crystallography Open Database and relaxing it with the learned potential PET-OMat"}, "ground_state": {"method": "r²SCAN+rVV10", "program": "dft", "energy_above_hull_meV_per_atom": 0, "magnetic_order": "none"}, "notes_on_the_results": {"notes": ["Without the coupling, neither edge is a threefold level that lies clear of the other bands, so no split-off energy is given.", "The remaining notes are on the crystal's structure and ground state.", "At its size, the gap in r²SCAN+rVV10 is typically 20 to 40% too narrow, by our tests, and can be under half the real one."]}, "run_times": {"this_property": ["r²SCAN single point, 2 runs (16 atoms): 11 s (32 k-points) and 31 s (98 k-points) on 4 vCPUs (Intel Xeon).", "r²SCAN single point with band energies (16 atoms, 72 k-points, bands at 47 k-points): 8 s on 16 vCPUs (AMD EPYC).", "r²SCAN single point with band energies (16 atoms, 72 k-points, bands at 8 k-points): 22 s on 4 vCPUs (Intel Xeon).", "r²SCAN+SOC single point with band energies (16 atoms, 50 k-points, with a search for the band edges over many further k-points): 14 s on 16 vCPUs (AMD EPYC).", "Together these used 10 vCPU-minutes."]}}